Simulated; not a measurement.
{"formula": "Ba2ZnSi2", "space_group": "C2/m", "property": "magnetic moments under pressure", "method": {"name": "r²SCAN, from cells of slightly less and more volume with the shape and atoms relaxed, at 0 K", "program": "dft", "known_error": "In our tests of r²SCAN on three strongly magnetic metals, the net moment's fall with pressure was within 12% of the measured one in two of them, but three times too small in YFe₂, and in 29 crystals whose d ln m/d ln V was 1 or more, another meta-GGA found no magnetic order in half, and typically differed by a factor of two in the rest."}, "caution": "The crystal's structure or ground state is in some doubt; see the notes after the results.", "structure": {"cell": {"a": 12.369, "b": 4.504, "c": 11.282, "beta": 115.1}, "sites": [["Ba", "4i", 0.12, 0, 0.4141], ["Ba", "4i", 0.2805, 0, 0.8473], ["Zn", "4i", 0.4551, 0, 0.1871], ["Si", "4i", 0.0307, 0, 0.9124], ["Si", "4i", 0.4155, 0, 0.3922]], "relaxed_in": "r²SCAN", "starting_structure": "a calculated one from the Alexandria database"}, "values": {"log_moment_slope_with_log_volume": null, "hydrostatic_bulk_modulus_GPa": 36.2}, "ground_state": {"method": "r²SCAN", "program": "dft", "energy_above_hull_meV_per_atom": 71, "magnetic_order": "ferromagnetic", "kind_of_order_is_decided_in_this_method": false}, "notes_on_the_results": {"notes": ["With 2% less and more volume (steps of 0.02 in ln V), and the shape and atoms relaxed, in the same magnetic order, the pressure changes by +0.76 and −0.68 GPa, which is a bulk modulus of 36.2 GPa. Each 1% of volume changes a by 0.36%, b by 0.34% and c by 0.27%, and the angles too.", "The moments are too weak for a slope, at 0.039 μB per atom. From the squeezed cell to the stretched one, the integral of the spin density's size is 0.031, 0.039 and 0.047 μB per atom.", "The remaining notes are on the crystal's structure and ground state.", "DFT often gives a metal weak moments that the real one lacks, so this one's may not be real."]}, "run_times": {"this_property": ["r²SCAN relaxation in a fixed cell, 9 runs (10 atoms, 384 k-points, spin-polarised): from 41 s (3 steps) to 1.7 min (5 steps) on 16 vCPUs, summing to 11 min."]}}